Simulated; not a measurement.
{"formula": "La3Cu2Ag", "space_group": "P4/mmm", "property": "relaxed structure and formation energy", "method": {"name": "r²SCAN", "program": "dft", "known_error": "On alloys and other crystals with few anions or none in our tests, it missed measured formation enthalpies by 0.05 eV per atom and volumes by 1.5% on average. Its competing phases and elements may have used any of our builds. Put on one zero, their energies agreed within 0.13 meV per atom in nine of ten, but about one magnetic run in fifty ended in another state."}, "notes": ["A learned potential took the relaxation's first steps, and DFT finished it. No distortion of lower symmetry was looked for, except any that an order of spins or orbitals brings, so the crystal may be unstable against one.", "The hull is built from a list of measured and predicted phases of these elements, in the same method. Most of those were relaxed by a learned potential and then loosely by DFT, which in a few left the potential's cell as it was.", "In our tests the cohesive energies of 22 transition metals missed by 0.4 eV per atom on average, and a compound carries its elements' errors in proportion.", "The states at the Fermi level are averaged over about 0.1 eV.", "A label such as La1 counts that element's sites, in the structure's order.", "The formation energy is relative to double hcp La, fcc Cu and fcc Ag.", "Our list of phases has no other structure of this formula, so none was compared."], "structure": {"cell": {"a": 3.692, "c": 11.177}, "sites": [["La", "1a", 0, 0, 0], ["La", "2g", 0, 0, 0.3199], ["Cu", "2h", 0.5, 0.5, 0.1623], ["Ag", "1d", 0.5, 0.5, 0.5]], "relaxed_in": "r²SCAN", "before_relaxation": {"source": "a calculated one from the Alexandria database", "space_group": "P4/mmm", "cell": {"a": 3.688, "c": 11.301}, "sites": [["La", "1a", 0, 0, 0], ["La", "2g", 0, 0, 0.3202], ["Cu", "2h", 0.5, 0.5, 0.162], ["Ag", "1d", 0.5, 0.5, 0.5]]}}, "values": {"formation_energy_eV_per_atom": -0.159, "energy_above_hull_meV_per_atom": 39, "cohesive_energy_eV_per_atom": 3.9, "band_gap_eV": 0.0, "states_at_fermi_level_per_eV_per_atom": 0.74, "unenhanced_sommerfeld_coefficient_mJ_per_K2_per_mol_of_atoms": 1.74, "density_g_per_cm3": 7.1, "volume_Å3_per_atom": 25.4, "magnetic_order": "none", "dimensions_of_bonding": 3, "is_polar": false, "nearest_neighbours_Å": {"La–Cu": 3.15, "La–Ag": 3.3}, "neighbours": {"La1": "8 Cu at 3.18 Å and 6 La (2 at 3.58 and 4 at 3.69 Å)", "La2": "4 Cu at 3.15 Å, 4 Ag at 3.30 Å and 6 La (1 at 3.58, 4 at 3.69 and 1 at 4.03 Å)", "Cu": "8 La (4 at 3.15 and 4 at 3.18 Å)", "Ag": "8 La at 3.30 Å and 4 Ag at 3.69 Å"}, "shortest_distances_of_other_pairs_Å": {"Cu–Cu": 3.63, "Cu–Ag": 3.77}, "lowest_mixture_of_other_formulas": [{"formula": "LaCu", "space_group": "Pnma", "share_of_atoms": 0.667, "formation_energy_eV_per_atom": -0.162, "structure_is_from": "the Materials Project"}, {"formula": "LaAg", "space_group": "Pnma", "share_of_atoms": 0.333, "formation_energy_eV_per_atom": -0.268, "structure_is_by_analogy": true}], "energy_above_that_mixture_meV_per_atom": 39}, "notes_on_the_results": {"notes": ["No lower state came from starting with parallel or opposed spins."]}, "run_times": {"relaxation_and_ground_state": ["The learned potential PET-MAD, first guess at the structure, which DFT may not use (6 atoms): 12 s on 4 vCPUs (AMD EPYC).", "r²SCAN single point, 13 runs: from 9 s (6 atoms, 64 k-points, spin-polarised) to 25 s (12 atoms, 100 k-points, spin-polarised, light settings) on 4 vCPUs (AMD EPYC), summing to 3.5 min.", "r²SCAN relaxation (6 atoms, 256 k-points, 5 steps): 26 s on 4 vCPUs (AMD EPYC).", "r²SCAN single point with band energies (6 atoms, 288 k-points, bands at 149 k-points): 21 s on 4 vCPUs (AMD EPYC).", "Together these used 18 vCPU-minutes."]}}